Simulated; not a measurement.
{"material": "amorphous SiO₂/largely crystalline HfO₂ with an oxide layer of 50% Ag and 50% Ba", "family": "dipole layers between amorphous silica and largely crystalline hafnia", "design": {"dopant": "Ag", "codopant": "Ba", "share": 50}, "added_cations_1e14_per_cm2": {"Ag": 3.63, "Ba": 3.63}, "method": "Learned potentials made this structure. NEP89 quenched the two films, and PET-MAD relaxed them, and then, with every mass set to 25 u, melted the middle of the stack at 5000 K, held it at 3200 K for 4.5 ps, cooled it to 1400 K in 9 ps and then to 100 K, and relaxed it. r²SCAN at 500 eV (PAW, Γ point, dipole correction) then relaxed it for up to 12 steps, towards 0.12 eV/Å. Atoms tagged 0 stayed where the potentials put them, and those tagged 2 moved as one body. The undoped stacks' and crystalline oxides' values were calculated beforehand in the DFT code, with the same PAW files. A threshold shift is the vacuum step of a blank, which is the same stack with a layer of HfO₂, less this stack's.", "check_against_measurements": "This method missed its check: for six elements, differences between mean shifts were 0.32 V off, where 0.25 was allowed and predicting no change gives 0.44. That supports a large change's direction, and not its size. The other quantities are unchecked. No measured shift was compared for Ag. No measured shift was compared for Ba.", "limits": "There is no silicon channel, gate metal or fixed charge, and the layer was put at the interface by hand. The potentials have no explicit long-range electrostatics. PET-MAD's energies favour large dipoles more than r²SCAN's do, so it probably exaggerates differences between layers. The slab's free faces can set its gap. The melt's height is fixed by an assumed volume for each oxide, which the added thickness mostly repeats.", "note": "This is one small glass. Its step scatters from glass to glass by 0.6 to 1.2 V, depending on the layer, so only the mean of many is a prediction. A state's shares are as the DFT code divides it among the atoms, and another division would give other shares.", "zero_of_the_shifts": "The blank only adds HfO₂ to HfO₂, which should shift nothing, yet its vacuum step lies 0.26 ± 0.05 V from that of the stack with no layer, for an unknown cause. So the zero of these shifts is unsure by about that much, and those from the blank were mostly more negative than the measured ones.", "threshold_shift_of_all_cells_V": {"mean": -1.157, "standard_error": 0.089, "cells": 121, "mean_from_the_stack_with_no_layer": -0.899}, "r2SCAN": {"vacuum_step_hafnia_less_silica_eV": 0.662, "slab_gap_eV": 2.295, "highest_filled_state_shares": {"Si": 0.0, "O": 0.53, "Hf": 0.05, "Ag": 0.42, "Ba": 0.0}, "lowest_empty_state_shares": {"Si": 0.04, "O": 0.42, "Hf": 0.03, "Ag": 0.48, "Ba": 0.03}, "threshold_shift_V": -2.206, "largest_force_left_eV_per_angstrom": 0.089, "dopants": {"Ag": {"effective_coordination_number": 2.56, "oxygen_bond_angstrom": 2.199, "share_of_its_oxygens_on_Si": 0.45, "share_of_its_oxygens_on_Hf": 0.64}, "Ba": {"effective_coordination_number": 5.37, "oxygen_bond_angstrom": 2.717, "share_of_its_oxygens_on_Si": 0.45, "share_of_its_oxygens_on_Hf": 0.64}}, "Si_O_Si_bridges": 43, "oxygens_on_one_Si": 10, "O_O_bonds": 0}, "structure_from_the_learned_potentials": {"cell_angstrom": [10.5, 10.5, 29.0], "elements": "Si O Si Si Si O O O O Si O O Si O O O O O Si O O Si O O Si Si O Si O Si O O O O Si O O Si O Si O O O Si Si O Si Si Si O Si O O O Si O O O O O O O O Si O O O O O Si O O Hf O Hf O O O O O O Hf O O O Hf Hf O Hf O O Hf Hf Hf O O Hf O Hf O O Hf Hf Hf O Hf O O O Hf O O Hf Hf Hf O O O O O O Hf O O Hf O O O O O O O O O O Hf O O Hf Hf O O O O Ag O Ba Ba O O Ba Ag O Ag Ba Ag O O", "tags": "00001001110001000001110011011001110110111000011011000011100110111100100022121212221221212222211121112112212222112212212112211122222111111211111111111111111111", "positions_angstrom": [[8.664, 9.329, 6.28], [10.185, 8.838, 6.22], [7.684, 6.596, 6.134], [7.259, 2.282, 8.559], [8.795, 8.948, 11.197], [2.057, 10.131, 6.201], [5.978, 1.662, 7.766], [2.737, 5.139, 10.826], [4.023, 7.37, 11.911], [2.811, 2.409, 9.121], [9.453, 3.037, 5.287], [3.985, 9.291, 7.677], [4.941, 5.082, 6.307], [10.057, 9.458, 10.335], [10.035, 4.465, 7.536], [1.264, 8.725, 8.265], [8.048, 9.364, 7.8], [1.68, 3.224, 8.333], [7.469, 8.053, 8.6], [2.229, 2.511, 10.68], [3.664, 7.187, 9.41], [2.911, 9.874, 14.267], [6.226, 5.941, 5.79], [8.746, 0.332, 5.67], [5.287, 4.348, 9.195], [3.892, 6.232, 10.71], [8.416, 2.32, 7.444], [7.932, 1.369, 11.487], [4.258, 3.126, 9.301], [5.539, 1.998, 6.22], [4.389, 0.881, 5.949], [0.425, 6.532, 13.632], [10.48, 6.938, 9.783], [7.738, 1.474, 9.849], [3.386, 0.126, 6.991], [1.023, 4.09, 12.596], [0.455, 4.416, 10.037], [2.026, 5.938, 6.154], [7.894, 10.195, 11.772], [3.359, 8.84, 11.417], [6.819, 3.785, 9.078], [6.88, 1.986, 5.297], [7.811, 8.13, 5.532], [4.512, 8.522, 8.978], [0.859, 4.606, 8.45], [9.292, 2.019, 12.014], [1.384, 5.202, 13.802], [1.22, 8.806, 6.644], [1.624, 3.986, 11.119], [5.271, 5.362, 10.483], [9.922, 4.499, 5.907], [8.8, 5.603, 5.511], [1.813, 5.718, 7.755], [5.887, 7.891, 8.459], [9.31, 6.814, 13.607], [1.087, 4.544, 15.231], [9.095, 8.026, 12.479], [4.932, 5.23, 7.91], [3.539, 5.602, 5.688], [1.893, 8.624, 10.838], [2.899, 5.624, 13.502], [0.9, 5.006, 5.39], [4.43, 9.444, 10.317], [0.676, 8.346, 9.747], [7.824, 8.054, 10.178], [8.533, 5.53, 13.075], [4.967, 3.49, 5.996], [1.839, 7.519, 5.901], [8.833, 7.347, 15.072], [8.409, 1.913, 5.873], [7.998, 6.759, 7.748], [3.024, 1.074, 8.234], [6.138, 5.279, 22.188], [7.25, 3.529, 21.897], [4.734, 0.187, 19.466], [9.971, 0.026, 21.7], [0.87, 3.247, 17.916], [7.58, 1.78, 23.711], [3.562, 5.674, 16.053], [4.771, 1.776, 23.663], [9.97, 3.522, 21.695], [3.474, 0.026, 23.286], [1.43, 10.416, 14.461], [2.001, 0.025, 21.894], [7.251, 0.031, 21.898], [4.608, 1.284, 16.505], [0.886, 1.776, 22.176], [1.332, 6.468, 17.648], [0.888, 8.776, 22.179], [2.329, 8.777, 23.709], [2.329, 1.779, 23.702], [8.726, 3.526, 23.284], [0.888, 5.275, 22.177], [2.063, 6.883, 19.463], [5.821, 5.452, 14.76], [3.226, 4.848, 18.857], [6.139, 8.78, 22.186], [4.103, 0.286, 14.867], [5.679, 7.164, 19.201], [5.638, 3.327, 18.083], [4.722, 0.029, 21.703], [2.045, 4.668, 17.038], [4.406, 3.476, 19.662], [8.725, 0.028, 23.286], [7.582, 5.277, 23.713], [7.118, 6.836, 16.178], [10.023, 1.777, 23.656], [4.772, 5.278, 23.662], [2.0, 7.026, 21.895], [6.135, 1.779, 22.187], [5.858, 7.999, 15.069], [3.231, 0.28, 17.776], [3.474, 7.025, 23.287], [3.472, 3.526, 23.286], [1.567, 1.355, 18.396], [9.968, 7.025, 21.696], [4.772, 8.776, 23.659], [3.824, 7.741, 19.007], [2.329, 5.276, 23.708], [7.431, 7.708, 17.971], [0.958, 5.255, 20.137], [8.728, 7.026, 23.287], [7.582, 8.782, 23.713], [5.824, 0.382, 17.797], [10.202, 3.708, 19.592], [2.986, 8.348, 14.785], [4.721, 7.026, 21.703], [10.024, 5.274, 23.652], [4.721, 3.526, 21.704], [2.001, 3.528, 21.891], [10.024, 8.771, 23.655], [7.665, 4.794, 16.546], [0.954, 8.43, 19.947], [6.017, 9.023, 20.026], [8.542, 2.782, 18.818], [4.218, 6.734, 14.533], [6.04, 5.239, 20.001], [7.25, 7.03, 21.903], [5.138, 4.31, 16.319], [7.415, 4.37, 18.487], [3.315, 1.829, 19.678], [5.687, 6.001, 17.498], [0.567, 1.833, 20.078], [3.43, 3.026, 16.664], [6.673, 9.357, 13.627], [3.374, 9.883, 12.638], [8.448, 0.224, 19.263], [0.61, 8.637, 16.335], [6.715, 2.067, 12.255], [0.202, 0.171, 17.762], [7.986, 3.355, 14.298], [4.968, 1.001, 12.621], [5.885, 1.708, 20.123], [9.353, 7.474, 19.457], [8.614, 5.38, 10.567], [0.233, 0.991, 13.144], [8.939, 5.286, 19.3], [5.804, 2.58, 15.486]]}, "structure_after_r2SCAN": {"cell_angstrom": [10.5, 10.5, 29.0], "elements": "Si O Si Si Si O O O O Si O O Si O O O O O Si O O Si O O Si Si O Si O Si O O O O Si O O Si O Si O O O Si Si O Si Si Si O Si O O O Si O O O O O O O O Si O O O O O Si O O Hf O Hf O O O O O O Hf O O O Hf Hf O Hf O O Hf Hf Hf O O Hf O Hf O O Hf Hf Hf O Hf O O O Hf O O Hf Hf Hf O O O O O O Hf O O Hf O O O O O O O O O O Hf O O Hf Hf O O O O Ag O Ba Ba O O Ba Ag O Ag Ba Ag O O", "tags": "00001001110001000001110011011001110110111000011011000011100110111100100022121212221221212222211121112112212222112212212112211122222111111211111111111111111111", "positions_angstrom": [[8.664, 9.329, 6.28], [10.185, 8.838, 6.22], [7.684, 6.596, 6.134], [7.259, 2.282, 8.559], [8.806, 8.962, 11.185], [2.057, 10.131, 6.201], [5.978, 1.662, 7.766], [2.721, 5.147, 10.778], [4.034, 7.378, 11.893], [2.808, 2.409, 9.128], [9.453, 3.037, 5.287], [3.985, 9.291, 7.677], [4.941, 5.082, 6.307], [10.072, 9.451, 10.321], [10.035, 4.465, 7.536], [1.264, 8.725, 8.265], [8.048, 9.364, 7.8], [1.68, 3.224, 8.333], [7.469, 8.053, 8.6], [2.22, 2.52, 10.676], [3.67, 7.178, 9.385], [2.866, 9.902, 14.218], [6.226, 5.941, 5.79], [8.746, 0.332, 5.67], [5.284, 4.346, 9.198], [3.881, 6.239, 10.699], [8.416, 2.32, 7.444], [7.99, 1.399, 11.455], [4.259, 3.122, 9.282], [5.539, 1.998, 6.22], [4.389, 0.881, 5.949], [0.434, 6.588, 13.583], [10.473, 6.932, 9.761], [7.734, 1.451, 9.824], [3.386, 0.126, 6.991], [1.002, 4.128, 12.569], [0.436, 4.413, 10.023], [2.026, 5.938, 6.154], [7.943, 10.231, 11.759], [3.368, 8.861, 11.42], [6.819, 3.787, 9.068], [6.88, 1.986, 5.297], [7.811, 8.13, 5.532], [4.512, 8.522, 8.978], [0.859, 4.606, 8.45], [9.386, 2.05, 11.87], [1.37, 5.243, 13.764], [1.22, 8.806, 6.644], [1.611, 3.995, 11.102], [5.261, 5.36, 10.48], [9.922, 4.499, 5.907], [8.8, 5.603, 5.511], [1.813, 5.718, 7.755], [5.887, 7.891, 8.459], [9.319, 6.838, 13.608], [1.034, 4.588, 15.182], [9.07, 8.013, 12.451], [4.932, 5.23, 7.91], [3.539, 5.602, 5.688], [1.911, 8.605, 10.814], [2.887, 5.647, 13.451], [0.9, 5.006, 5.39], [4.434, 9.445, 10.306], [0.683, 8.334, 9.749], [7.824, 8.074, 10.171], [8.562, 5.522, 13.116], [4.967, 3.49, 5.996], [1.839, 7.519, 5.901], [8.831, 7.391, 15.053], [8.409, 1.913, 5.873], [7.998, 6.759, 7.748], [3.024, 1.074, 8.234], [6.062, 5.323, 22.122], [7.174, 3.573, 21.832], [4.675, 0.221, 19.425], [9.895, 0.071, 21.634], [0.778, 3.322, 17.841], [7.505, 1.824, 23.646], [3.507, 5.731, 15.99], [4.696, 1.821, 23.598], [9.894, 3.566, 21.63], [3.398, 0.07, 23.221], [1.375, 10.421, 14.404], [1.926, 0.07, 21.829], [7.176, 0.075, 21.832], [4.552, 1.362, 16.524], [0.81, 1.82, 22.111], [1.284, 6.524, 17.602], [0.812, 8.82, 22.114], [2.254, 8.821, 23.643], [2.253, 1.823, 23.637], [8.65, 3.57, 23.219], [0.812, 5.319, 22.112], [1.996, 6.932, 19.426], [5.783, 5.514, 14.713], [3.185, 4.88, 18.78], [6.063, 8.825, 22.12], [4.006, 0.381, 14.845], [5.607, 7.198, 19.145], [5.571, 3.332, 17.98], [4.646, 0.073, 21.638], [1.988, 4.735, 17.004], [4.36, 3.506, 19.603], [8.649, 0.073, 23.221], [7.507, 5.322, 23.648], [7.091, 6.873, 16.135], [9.948, 1.821, 23.59], [4.696, 5.322, 23.596], [1.924, 7.07, 21.83], [6.06, 1.824, 22.121], [5.84, 8.043, 15.005], [3.163, 0.338, 17.701], [3.399, 7.07, 23.222], [3.396, 3.57, 23.221], [1.494, 1.446, 18.321], [9.893, 7.069, 21.63], [4.696, 8.82, 23.593], [3.767, 7.773, 18.922], [2.253, 5.32, 23.642], [7.36, 7.759, 17.909], [0.899, 5.292, 20.062], [8.652, 7.071, 23.222], [7.506, 8.827, 23.647], [5.769, 0.42, 17.755], [10.125, 3.762, 19.539], [2.971, 8.402, 14.803], [4.645, 7.071, 21.637], [9.948, 5.319, 23.587], [4.645, 3.571, 21.638], [1.925, 3.572, 21.825], [9.948, 8.816, 23.59], [7.654, 4.849, 16.496], [0.898, 8.492, 19.852], [5.938, 9.058, 19.96], [8.466, 2.826, 18.766], [4.184, 6.792, 14.491], [5.964, 5.253, 19.929], [7.174, 7.074, 21.837], [5.071, 4.366, 16.247], [7.346, 4.407, 18.437], [3.255, 1.875, 19.602], [5.655, 6.018, 17.439], [0.501, 1.881, 19.996], [3.361, 3.091, 16.6], [6.699, 9.344, 13.57], [3.362, 9.874, 12.635], [8.412, 0.281, 19.237], [0.587, 8.7, 16.354], [6.819, 2.15, 12.237], [0.128, 0.288, 17.648], [8.112, 3.356, 14.398], [5.285, 1.287, 13.326], [5.811, 1.758, 20.054], [9.25, 7.56, 19.405], [8.607, 5.369, 10.631], [0.244, 1.012, 13.061], [8.861, 5.327, 19.238], [5.752, 2.628, 15.399]]}, "run_times": ["melt and quench of 2 cells with the learned potential PET-MAD, 64 runs (158 atoms): 1,926 to 5,491 s each on 4 vCPUs (AMD EPYC, Intel Xeon).", "r²SCAN relaxation, 122 runs (158 atoms): 113 to 1,238 s each on 16 vCPUs (AMD EPYC, Intel Xeon).", "HSE06 single point, 3 runs (158 atoms): 436 to 869 s each on 16 vCPUs (AMD EPYC, Intel Xeon)."]}